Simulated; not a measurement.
{"title": "On GaF₃(01-12) at its fivefold site, GeCl₄ hands one Cl to one Ga atom, and leaves with one of the surface's halogen atoms", "sort": "barrier of a ligand exchange", "process": "A model of a step in thermal atomic layer etching. Materials and reagents are varied systematically, so this pair needn't be a known or workable etch.", "equation": "F* + GeCl₄ → Cl* + GeFCl₃", "notation": "A star marks what is bound to the surface. Each gas is the one written molecule, though some would condense or form dimers, as those of Al and Ga do strongly.", "surface": "GaF₃(01-12) at its fivefold site. The reacting atom is one of the top Ga atoms, chosen for its low coordination. It starts with 5 F as neighbours, of which no F is terminal. Only paths that hand the ligand to that atom were searched.", "series": [{"series": "On fluorides and fluorinated surfaces, GeCl₄ hands one Cl to a metal atom, and leaves with one of the surface's halogen atoms", "what_changes": "the surface", "here": "GaF₃(01-12) at its fivefold site"}, {"series": "On surfaces of GaF₃, GeCl₄ hands one Cl to a metal atom, and leaves with one of the surface's halogen atoms", "what_changes": "the face or the site", "here": "GaF₃(01-12) at its fivefold site"}, {"series": "On the fivefold site of the (01-12) face of a trifluoride of corner-sharing octahedra, GeCl₄ hands one Cl to a metal atom, and leaves with one of the surface's halogen atoms", "what_changes": "the compound", "here": "GaF₃"}, {"series": "On GaF₃(01-12) at its fivefold site, a reagent hands one Cl to one Ga atom, and leaves with one of the surface's halogen atoms", "what_changes": "the reagent", "here": "GeCl₄"}, {"series": "On GaF₃(01-12) at its fivefold site, MCl₄ hands one Cl to one Ga atom, and leaves with one of the surface's halogen atoms", "what_changes": "the central atom M", "here": "Ge"}], "method": {"slab": "The slab was cut from the crystal, at r²SCAN+rVV10's lattice, as a stoichiometric and nonpolar one whose ending the learned potential PET-MAD chose. Both its sides were relaxed in r²SCAN+rVV10 before its lowest atoms were held. For this record DFT relaxed all but the 56 held atoms of the slab's 192 (Ga₄₈F₁₄₄), in a periodic cell of 14.21 by 14.21 Å at 86° (2.01 nm²) that is 27.5 Å high.", "dft": "Plane-wave PAW DFT, with a cutoff of 570 eV (around which the plane waves fade out), the Γ point alone, Gaussian smearing of 0.02 eV and a dipole correction. Each gas is one molecule in a box, at the same cutoff. Structures were converged on r²SCAN+rVV10's own forces, to 0.03 eV/Å unless a doubt says otherwise, by our optimiser, in which a learned potential only chooses the next point. Each energy is then a single point with a search for lower electronic states, magnetic ones included. The values in HSE06-D3(BJ), rev-vdW-DF2, RPBE and ωB97M-V are such single points on r²SCAN+rVV10's structures, and not those methods' own minima or saddles. RPBE has no dispersion term, so can put a state that dispersion binds, as it does a large adsorbed molecule, far too high.", "search": "Paths were searched with the potential PET-MAD (PET-MAD-S 1.6, learned from r²SCAN without spin), with D3(BJ) added. From 64 choices of reacting atoms it relaxed 201 poses with the bonds half made, tried to climb from 31 of them to saddles, and drove the bonds from 20 other starts, and found 40 paths, repeats included. The choices were of these sorts: Ge goes to a terminal F that isn't bonded to that Ga atom; Ge goes to a bridging F of the same Ga atom; Ge goes to a bridging F that isn't bonded to that Ga atom. 4 of the lowest paths were then tried in DFT. Each saddle has a negative curvature in DFT, and was followed down on both sides. A lower path, or another reaction altogether, may exist. Any barrier between the gas and the path's start wasn't searched for in DFT. Where a path's products lie above its saddle, it was ranked mostly by their energy in the potential. The chosen path began with the reagent's centre already on the anion, so DFT also sought the way there, by drawing that bond apart. The given path starts with the steps that it found. The potential also searched for deeper bound states, from about 30 starts in which the ligand had already passed.", "zero_point_terms": "They are harmonic, from the vibrations of 17 atoms at and around the reacting bonds, with all the others held.", "warnings": "The optimiser's points go through the program's interface for dynamics, which can warn of a trajectory's energy whenever the search jumps to an unrelated structure. A real change of electronic state at a given structure shows against its single point, and is then listed as a doubt."}, "known_errors": ["This sort missed our check against the temperatures at which chlorosilanes begin to exchange Cl for F on fluoride powders, which tests only an order. Over 14 cases, the path's highest point over the free reagent in r²SCAN+rVV10 put 16 of 22 like pairs (73%) in the measured order, where the mark was 75% and chance gives 50%. No other reagent or sort of surface was tested. Si(CH₃)₄, which doesn't react, lay above SiCl₄ on 5 of the 5 fluorides that have both values, where the mark was 5 of 6. No single step's measured barrier was found.", "A search with twice the effort and another seed led DFT to a highest saddle or a product over 0.1 eV lower in 8 of 28 repeated cases (by up to 1.19 eV), and to another sort of outcome in 3. On bare oxides alone, it found a lower one in 4 of 7. A finer k-mesh changed 14 cases' energies by 0.003 eV on average (0.4% of their mean size), and by at most 0.01.", "Molecules and crystals passed our check of the changes between like cases, against measured or tabulated enthalpies, which include the vibrations that these energies lack. r²SCAN+rVV10's mean errors, with their shares of the enthalpies' mean size, were 0.17 eV (5%) for 19 sublimations of halides, 0.10 eV (9%) for 13 gaseous dimers and adducts, 0.31 eV (33%) for 9 gas reactions that each exchange two to four F for Cl (half of it from InF₃ alone) and 0.33 eV (35%) for 4 reactions that form gaseous acetylacetonates. In the first two groups its values mostly lie above the enthalpies. On r²SCAN+rVV10's structures the four shares were 4, 8, 50 and 52% in HSE06-D3(BJ); 11, 10, 39 and 46% in rev-vdW-DF2; 43, 42, 41 and 53% in RPBE; 4, 5, 35 and 24% in ωB97M-V.", "Energies are electronic ones, extrapolated to no smearing, with no zero-point, thermal or entropy terms and no spin–orbit coupling. They hold for this slab and coverage, and the slab's size wasn't varied for this case."], "reacting_bonds": {"site_and_mechanism": "Ge goes to a terminal F that isn't bonded to that Ga atom", "bonds_to_form": ["Cl197–Ga44", "Ge193–F183"], "bonds_to_break": ["Ge193–Cl197"], "bonds_free_to_break_or_stay": ["F183–Ga45"]}, "outcome": "Two saddles were found on the path. This path's largest rise is from the path's end to the products apart. Off this path, a larger rise is the leaving molecule's desorption (with any later settling of the surface), after the exchange, from the most strongly bound state that a separate search found.", "values": [{"quantity": "barrier", "definition": "The energy of saddle 1 less that of the adsorbed complex. It's the path's largest rise from a minimum to a later saddle. The path itself starts 0.05 eV above the latter, and no barrier between those two was calculated. Each method takes its own largest such value, among the sound states that it calculated, so in HSE06-D3(BJ), rev-vdW-DF2 and RPBE it's from the adsorbed complex to saddle 2.", "eV": {"r²SCAN+rVV10": 0.17, "HSE06-D3(BJ)": 0.3, "rev-vdW-DF2": 0.28, "RPBE": 0.69, "ωB97M-V": 0.21}, "agreement": "The slab's 4 methods with dispersion span 0.13 eV, or 76% of r²SCAN+rVV10's value.", "zero_point_term_to_add_eV": {"r²SCAN+rVV10": 0.0}}, {"quantity": "saddle's energy from the gas", "definition": "The energy of saddle 1 less that of the reactants apart. It's negative where the saddle lies below the gas's level. Each method takes its own largest such value, among the sound states that it calculated, so in HSE06-D3(BJ), rev-vdW-DF2 and RPBE it's from the reactants apart to saddle 2.", "eV": {"r²SCAN+rVV10": -0.64, "HSE06-D3(BJ)": -0.38, "rev-vdW-DF2": -0.31, "RPBE": 1.11, "ωB97M-V": -0.54}, "agreement": "The slab's 4 methods with dispersion agree on the sign, and span 0.33 eV, or 52% of r²SCAN+rVV10's value. RPBE, without dispersion, has the opposite sign to r²SCAN+rVV10.", "zero_point_term_to_add_eV": {"r²SCAN+rVV10": 0.02}}, {"quantity": "reverse barrier", "definition": "The energy of saddle 1 less that of the path's end. It's the largest such rise on the way back from the path's end. Each method takes its own largest such value, among the sound states that it calculated, so in HSE06-D3(BJ), rev-vdW-DF2 and RPBE it's from the path's end to saddle 2.", "eV": {"r²SCAN+rVV10": 0.19, "HSE06-D3(BJ)": 0.21, "rev-vdW-DF2": 0.17, "RPBE": 0.28, "ωB97M-V": 0.27}, "agreement": "The slab's 4 methods with dispersion span 0.10 eV, or 53% of r²SCAN+rVV10's value.", "zero_point_term_to_add_eV": {"r²SCAN+rVV10": -0.01}}, {"quantity": "largest rise", "definition": "Each method's own largest rise from one state to a later one, between the reactants and the products, among the path's states that it calculated. In r²SCAN+rVV10 it's from the path's end to the products apart.", "eV": {"r²SCAN+rVV10": 0.69, "HSE06-D3(BJ)": 0.55, "rev-vdW-DF2": 0.47, "RPBE": 1.11, "ωB97M-V": 0.64}, "agreement": "The slab's 4 methods with dispersion span 0.22 eV, or 32% of r²SCAN+rVV10's value.", "zero_point_term_to_add_eV": {"r²SCAN+rVV10": -0.03}}, {"quantity": "adsorption energy", "definition": "The energy of the adsorbed complex less that of the reactants apart. It's negative where the gas binds, before it reacts. Only places near the reacting sites were searched.", "eV": {"r²SCAN+rVV10": -0.81, "HSE06-D3(BJ)": -0.68, "rev-vdW-DF2": -0.59, "RPBE": 0.42, "ωB97M-V": -0.75}, "agreement": "The slab's 4 methods with dispersion agree on the sign, and span 0.22 eV, or 27% of r²SCAN+rVV10's value. RPBE, without dispersion, has the opposite sign to r²SCAN+rVV10.", "zero_point_term_to_add_eV": {"r²SCAN+rVV10": 0.02}}, {"quantity": "reaction energy", "definition": "The energy of the products apart less that of the reactants apart. It's negative where the step releases energy. The surface after was relaxed from this path's end, and may not be in its lowest form.", "eV": {"r²SCAN+rVV10": -0.14, "HSE06-D3(BJ)": -0.14, "rev-vdW-DF2": -0.12, "RPBE": -0.03, "ωB97M-V": -0.16}, "agreement": "The slab's 4 methods with dispersion agree on the sign, and span 0.04 eV, or 29% of r²SCAN+rVV10's value.", "zero_point_term_to_add_eV": {"r²SCAN+rVV10": 0.0}}, {"quantity": "reaction energy before anything leaves", "definition": "The energy of the path's end less that of the reactants apart.", "eV": {"r²SCAN+rVV10": -0.83, "HSE06-D3(BJ)": -0.59, "rev-vdW-DF2": -0.48, "RPBE": 0.84, "ωB97M-V": -0.81}, "agreement": "The slab's 4 methods with dispersion agree on the sign, and span 0.35 eV, or 42% of r²SCAN+rVV10's value. RPBE, without dispersion, has the opposite sign to r²SCAN+rVV10.", "zero_point_term_to_add_eV": {"r²SCAN+rVV10": 0.03}}, {"quantity": "desorption energy of what leaves", "definition": "The energy of the products apart less that of the path's end. It includes the surface's relaxation afterwards, and no barrier to it was searched for.", "eV": {"r²SCAN+rVV10": 0.69, "HSE06-D3(BJ)": 0.46, "rev-vdW-DF2": 0.36, "RPBE": -0.86, "ωB97M-V": 0.64}, "agreement": "The slab's 4 methods with dispersion agree on the sign, and span 0.33 eV, or 48% of r²SCAN+rVV10's value. RPBE, without dispersion, has the opposite sign to r²SCAN+rVV10.", "zero_point_term_to_add_eV": {"r²SCAN+rVV10": -0.03}}, {"quantity": "energy of the deepest bound state that a separate search found", "definition": "From the reactants apart. The potential proposed it, and DFT relaxed it. The way into it wasn't calculated. In it the exchange is done, and the molecule that is to leave is still adsorbed. It has the bonds Ga29–F183 1.96, Ga45–Cl197 2.14, F183–Ge193 1.80, Ge193–Cl194 2.08, Ge193–Cl195 2.08 and Ge193–Cl196 2.08 Å.", "eV": {"r²SCAN+rVV10": -1.41, "HSE06-D3(BJ)": -1.27, "rev-vdW-DF2": -1.1, "RPBE": -0.13, "ωB97M-V": -1.4}, "agreement": "The slab's 4 methods with dispersion agree on the sign, and span 0.31 eV, or 22% of r²SCAN+rVV10's value. RPBE, without dispersion, has the same sign as r²SCAN+rVV10."}, {"quantity": "rise from that state", "definition": "The energy of the leaving gas and the surface after the step, less that state's. It is the leaving molecule's desorption (with any later settling of the surface), after the exchange, from the most strongly bound state that a separate search found. It matters only if the molecule reaches that state. The other values count from the path's own states.", "eV": {"r²SCAN+rVV10": 1.27, "HSE06-D3(BJ)": 1.13, "rev-vdW-DF2": 0.98, "RPBE": 0.1, "ωB97M-V": 1.24}, "agreement": "The slab's 4 methods with dispersion span 0.29 eV, or 23% of r²SCAN+rVV10's value."}], "rate_constants": {"about": "log₁₀ of rates in s⁻¹ over one saddle at one site, by harmonic transition-state theory. Each takes its method's energies, and r²SCAN+rVV10's quantum vibrations of the atoms that the zero-point terms cover, with those under 50 cm⁻¹ raised to that. The spread is that of the methods with dispersion. It isn't the whole error, since tunnelling, other paths, anharmonic motion and the other atoms' entropy are left out. None is given where a barrier is too low for the theory, or from a molecule that the method binds by under 3kT. They haven't been checked against measurements, and aren't rates of growth or etching.", "tables": [{"of": "From the gas over saddle 1. It's for a free site and an ideal gas at 1 Torr, and holds while adsorbed molecules mostly desorb again. None is given where they would mostly fill the site. The products lie above this saddle, so the whole step can be far slower. In HSE06-D3(BJ), rev-vdW-DF2 and RPBE another of the path's rises is larger, so there the step can be slower than this.", "rates": [{"celsius": 150, "log10_per_second": {"r²SCAN+rVV10": null, "HSE06-D3(BJ)": 4.5, "rev-vdW-DF2": 3.6, "RPBE": -10.2, "ωB97M-V": null}}, {"celsius": 250, "log10_per_second": {"r²SCAN+rVV10": null, "HSE06-D3(BJ)": 3.7, "rev-vdW-DF2": 2.9, "RPBE": -8.2, "ωB97M-V": null}}, {"celsius": 350, "log10_per_second": {"r²SCAN+rVV10": null, "HSE06-D3(BJ)": 3.2, "rev-vdW-DF2": 2.5, "RPBE": -6.9, "ωB97M-V": 3.9}}]}, {"of": "From the adsorbed complex over saddle 1. The molecule can desorb instead, so this doesn't rank gases by how readily they react. The products lie above this saddle, so the whole step can be far slower. In HSE06-D3(BJ) and rev-vdW-DF2 another of the path's rises is larger, so there the step can be slower than this.", "rates": [{"celsius": 150, "log10_per_second": {"r²SCAN+rVV10": 9.7, "HSE06-D3(BJ)": 8.9, "rev-vdW-DF2": 9.1, "RPBE": null, "ωB97M-V": 9.3}, "spread_in_decades": 0.8}, {"celsius": 250, "log10_per_second": {"r²SCAN+rVV10": 10.1, "HSE06-D3(BJ)": 9.5, "rev-vdW-DF2": 9.6, "RPBE": null, "ωB97M-V": 9.7}, "spread_in_decades": 0.6}, {"celsius": 350, "log10_per_second": {"r²SCAN+rVV10": 10.4, "HSE06-D3(BJ)": 9.8, "rev-vdW-DF2": 10.0, "RPBE": null, "ωB97M-V": 10.0}, "spread_in_decades": 0.6}]}, {"of": "Backwards from the path's end over saddle 1. The molecule can desorb instead, so this doesn't rank gases by how readily they react. In HSE06-D3(BJ) and rev-vdW-DF2 another of the path's rises is larger, so there the step can be slower than this.", "rates": [{"celsius": 150, "log10_per_second": {"r²SCAN+rVV10": 9.9, "HSE06-D3(BJ)": 10.5, "rev-vdW-DF2": 10.9, "RPBE": null, "ωB97M-V": 9.0}, "spread_in_decades": 1.9}, {"celsius": 250, "log10_per_second": {"r²SCAN+rVV10": 10.3, "HSE06-D3(BJ)": 10.8, "rev-vdW-DF2": 11.2, "RPBE": null, "ωB97M-V": 9.6}, "spread_in_decades": 1.6}, {"celsius": 350, "log10_per_second": {"r²SCAN+rVV10": 10.6, "HSE06-D3(BJ)": 11.0, "rev-vdW-DF2": 11.3, "RPBE": null, "ωB97M-V": 10.0}, "spread_in_decades": 1.3}]}]}, "notes": ["Once the gas had left, the ligand moved to another atom, from Ga44 to Ga45."], "states": {"about": "All of these are r²SCAN+rVV10's, unless a key names another method. An atom's number is its place in the cell, and a bonded neighbour is any atom within about 1.3 times the sum of the covalent radii, which at a saddle can be a mere contact. Energies count from the surface before the step, with any arriving gas far away. An imaginary wavenumber is from DFT's curvature along a direction that the optimiser's model gave, so its size is a lower limit. A slab's gap and edges are those of the whole thin slab at its k-points, surface states and underside included, so they aren't the material's own. Where a molecule has no bound empty level, its LUMO is a state of its box. The dipole is the whole cell's, and is positive where its positive end is on top.", "in_order": [{"state": "the surface before the step", "is": "a minimum", "lengths_Å": {"F183–Ga45": 1.74}, "bonded_neighbours_Å": {"Ga44": "F173 1.83, F96 1.84, F172 1.84, F171 1.85, F175 1.85", "Ga45": "F183 1.74, F174 1.92, F170 1.94, F99 1.94, F175 1.96, F169 1.96", "F183": "Ga45 1.74"}, "bader_charges_e": {"Ga44": 2.23, "Ga45": 2.22, "F183": -0.72}, "gap_eV": {"r²SCAN+rVV10": 4.49, "HSE06-D3(BJ)": 6.03}, "band_edges_from_the_vacuum_eV": {"r²SCAN+rVV10": {"highest_filled": -10.25, "lowest_empty": -5.76}, "HSE06-D3(BJ)": {"highest_filled": -11.43, "lowest_empty": -5.4}}, "dipole_e_Å": 0.0}, {"state": "the arriving gas", "is": "a molecule of GeCl₄", "lengths_Å": {"Ge193–Cl197": 2.11}, "bonded_neighbours_Å": {"Ge193": "Cl197 2.11, Cl195 2.11, Cl196 2.11, Cl194 2.11", "Cl197": "Ge193 2.11"}, "bader_charges_e": {"Ge193": 1.98, "Cl197": -0.49}, "homo_lumo_gap_eV": {"r²SCAN+rVV10": 5.29, "HSE06-D3(BJ)": 6.33}}, {"state": "the adsorbed complex", "is": "a minimum off the path, the lowest that was found with the gas whole, which may lie at another site", "energy_eV": -0.81, "lengths_Å": {"Ge193–Cl197": 2.1, "Cl196–Ga44": 2.48, "Cl196–F182": 2.93}, "bonded_neighbours_Å": {"Ga44": "F172 1.87, F96 1.87, F171 1.87, F175 1.88, F173 1.89, Cl196 2.48", "F182": "Ga46 1.74", "Ge193": "Cl195 2.09, Cl194 2.10, Cl197 2.10, Cl196 2.21", "Cl196": "Ge193 2.21, Ga44 2.48", "Cl197": "Ge193 2.10"}, "bader_charges_e": {"Ga44": 2.19, "F182": -0.73, "Ge193": 1.97, "Cl196": -0.47, "Cl197": -0.46, "sum over the atoms from the gas": 0.16}, "gap_eV": {"r²SCAN+rVV10": 3.84, "HSE06-D3(BJ)": 4.9}, "dipole_e_Å": 0.67, "other_bonds_since_the_reactants": "Ga44–Cl196 formed"}, {"state": "the path's start", "is": "a minimum", "energy_eV": -0.75, "lengths_Å": {"Cl197–Ga44": 2.5, "Ge193–F183": 2.8, "Ge193–Cl197": 2.22, "F183–Ga45": 1.76}}, {"state": "saddle 1", "is": "a saddle", "energy_eV": -0.64, "lengths_Å": {"Cl197–Ga44": 2.39, "Ge193–F183": 2.15, "Ge193–Cl197": 2.31, "F183–Ga45": 1.81}, "angles_deg": {"Ge193–Cl197–Ga44": 115, "Cl197–Ge193–F183": 77, "Ga45–F183–Ge193": 151}, "imaginary_wavenumber_per_cm": 28, "bonded_neighbours_Å": {"Ga44": "F172 1.87, F171 1.87, F96 1.88, F175 1.90, F173 1.90, Cl197 2.39", "Ga45": "F183 1.81, F175 1.89, F174 1.91, F170 1.91, F99 1.92, F169 1.92", "F183": "Ga45 1.81, Ge193 2.15", "Ge193": "Cl196 2.10, Cl195 2.13, Cl194 2.16, Cl197 2.31, F183 2.15", "Cl197": "Ge193 2.31, Ga44 2.39"}, "bader_charges_e": {"Ga44": 2.18, "Ga45": 2.25, "F183": -0.76, "Ge193": 2.02, "Cl197": -0.47}, "gap_eV": {"r²SCAN+rVV10": 3.34, "HSE06-D3(BJ)": 4.38}, "dipole_e_Å": 0.43}, {"state": "intermediate 1", "is": "a minimum", "energy_eV": -0.79, "lengths_Å": {"Cl197–Ga44": 2.42, "Ge193–F183": 1.89, "Ge193–Cl197": 2.36, "F183–Ga45": 1.88}, "other_bonds_since_the_reactants": "Ga16–Cl194 formed"}, {"state": "saddle 2", "is": "a saddle", "energy_eV": -0.67, "lengths_Å": {"Cl197–Ga44": 2.25, "Ge193–F183": 1.82, "Ge193–Cl197": 2.89, "F183–Ga45": 1.92}, "angles_deg": {"Ge193–Cl197–Ga44": 107, "Cl197–Ge193–F183": 68, "Ga45–F183–Ge193": 150}, "imaginary_wavenumber_per_cm": 82, "bonded_neighbours_Å": {"Ga44": "F172 1.89, F171 1.89, F96 1.91, F175 1.96, F173 1.96, Cl197 2.25", "Ga45": "F175 1.85, F169 1.87, F99 1.89, F174 1.89, F170 1.90, F183 1.92", "F183": "Ge193 1.82, Ga45 1.92", "Ge193": "F183 1.82, Cl195 2.08, Cl196 2.09, Cl194 2.21", "Cl197": "Ga44 2.25"}, "bader_charges_e": {"Ga44": 2.14, "Ga45": 2.25, "F183": -0.74, "Ge193": 2.09, "Cl197": -0.56}, "gap_eV": {"r²SCAN+rVV10": 3.38, "HSE06-D3(BJ)": 4.41}, "dipole_e_Å": 0.89, "other_bonds_since_the_reactants": "Ga16–Cl194 formed"}, {"state": "the path's end", "is": "a minimum", "energy_eV": -0.83, "lengths_Å": {"Cl197–Ga44": 2.17, "Ge193–F183": 1.8, "Ge193–Cl197": 3.72, "F183–Ga45": 1.98}, "bonded_neighbours_Å": {"Ga44": "F172 1.90, F171 1.92, F96 1.92, F173 1.97, F175 1.99, Cl197 2.17", "Ga45": "F175 1.83, F169 1.89, F174 1.89, F99 1.89, F170 1.90, F183 1.98", "F183": "Ge193 1.80, Ga45 1.98", "Ge193": "F183 1.80, Cl195 2.06, Cl196 2.08, Cl194 2.12", "Cl197": "Ga44 2.17"}, "bader_charges_e": {"Ga44": 2.11, "Ga45": 2.25, "F183": -0.74, "Ge193": 2.12, "Cl197": -0.59}, "gap_eV": {"r²SCAN+rVV10": 2.9, "HSE06-D3(BJ)": 3.96}, "dipole_e_Å": 1.04}, {"state": "the surface after the step", "is": "a minimum", "lengths_Å": {"Cl197–Ga44": 3.87}, "bonded_neighbours_Å": {"Ga44": "F173 1.83, F96 1.84, F172 1.84, F171 1.84, F175 1.85", "Ga45": "F174 1.93, F170 1.94, F99 1.95, F175 1.96, F169 1.99, Cl197 2.13", "Cl197": "Ga45 2.13"}, "bader_charges_e": {"Ga44": 2.22, "Ga45": 2.1, "Cl197": -0.56}, "gap_eV": {"r²SCAN+rVV10": 3.32, "HSE06-D3(BJ)": 4.37}, "band_edges_from_the_vacuum_eV": {"r²SCAN+rVV10": {"highest_filled": -9.01, "lowest_empty": -5.69}, "HSE06-D3(BJ)": {"highest_filled": -9.7, "lowest_empty": -5.32}}, "dipole_e_Å": 0.09, "other_bonds_since_the_reactants": "Ga45–Cl197 formed"}, {"state": "the leaving gas", "is": "a molecule of GeCl₃F", "lengths_Å": {"Ge193–F183": 1.71}, "bonded_neighbours_Å": {"F183": "Ge193 1.71", "Ge193": "F183 1.71, Cl195 2.10, Cl196 2.10, Cl194 2.10"}, "bader_charges_e": {"F183": -0.69, "Ge193": 2.17}, "homo_lumo_gap_eV": {"r²SCAN+rVV10": 5.62, "HSE06-D3(BJ)": 6.67}}]}, "structures": {"about": "Positions in Å of the reacting groups and the atoms that hold them, with the vacuum along +z. The minima and saddles are r²SCAN+rVV10's. The slab is periodic in its plane, so two bonded atoms may be printed a cell apart.", "the path's start": "Ga16 -2.63 4.24 14.67; Ga44 1.20 7.72 14.88; Ga45 0.98 4.19 15.05; F96 -0.54 7.31 15.38; F99 -0.83 4.56 14.46; F169 1.26 3.63 13.22; F170 0.52 2.36 15.43; F171 2.99 8.10 14.50; F172 0.94 9.51 15.38; F173 0.68 8.10 13.10; F174 2.84 3.79 15.38; F175 1.53 5.93 14.46; F183 0.60 4.70 16.69; Ge193 0.70 6.46 18.87; Cl194 -1.32 6.23 18.41; Cl195 0.89 7.93 20.38; Cl196 1.71 4.73 19.49; Cl197 1.91 7.40 17.26", "saddle 1": "Ga16 -2.62 4.24 14.73; Ga44 1.19 7.71 14.91; Ga45 1.03 4.16 15.02; F96 -0.58 7.27 15.34; F99 -0.80 4.56 14.60; F169 1.26 3.60 13.20; F170 0.54 2.36 15.44; F171 2.98 8.07 14.47; F172 0.92 9.50 15.36; F173 0.68 8.07 13.12; F174 2.86 3.74 15.33; F175 1.51 5.89 14.45; F183 0.86 4.63 16.76; Ge193 0.14 5.94 18.29; Cl194 -1.69 4.93 17.78; Cl195 -0.67 7.60 19.37; Cl196 1.32 4.83 19.63; Cl197 1.70 7.25 17.21", "saddle 2": "Ga16 -2.59 4.23 14.85; Ga44 1.23 7.71 15.04; Ga45 1.04 4.14 14.86; F96 -0.61 7.30 15.33; F99 -0.76 4.57 14.52; F169 1.32 3.54 13.11; F170 0.54 2.39 15.39; F171 2.99 8.09 14.48; F172 0.91 9.54 15.37; F173 0.72 8.04 13.18; F174 2.83 3.77 15.35; F175 1.52 5.87 14.43; F183 0.77 4.60 16.70; Ge193 -0.30 5.25 18.02; Cl194 -1.86 3.82 17.39; Cl195 -1.41 6.96 18.45; Cl196 0.75 4.49 19.65; Cl197 1.66 7.20 17.19", "the path's end": "Ga16 -2.64 4.21 14.78; Ga44 1.29 7.74 15.05; Ga45 1.03 4.17 14.91; F96 -0.55 7.28 15.33; F99 -0.79 4.53 14.58; F169 1.29 3.55 13.15; F170 0.54 2.41 15.45; F171 3.05 8.13 14.38; F172 0.88 9.58 15.31; F173 0.74 8.04 13.18; F174 2.81 3.82 15.42; F175 1.52 5.87 14.44; F183 0.66 4.68 16.79; Ge193 -0.48 4.73 18.18; Cl194 -2.00 3.44 17.45; Cl195 -1.18 6.64 18.52; Cl196 0.64 3.85 19.70; Cl197 1.91 7.37 17.09", "the deeper bound state": "Ga29 -2.08 11.28 14.79; Ga44 1.17 7.78 14.66; Ga45 0.96 4.23 15.14; F96 -0.48 7.33 15.36; F99 -0.83 4.58 14.44; F169 1.25 3.69 13.26; F170 0.51 2.36 15.42; F171 2.97 8.11 14.45; F172 1.00 9.46 15.43; F173 0.59 8.19 12.98; F174 2.83 3.78 15.36; F175 1.55 5.98 14.48; F183 -1.45 10.83 16.59; Ge193 -1.57 11.03 18.38; Cl194 -0.21 9.63 19.08; Cl195 -3.57 10.63 18.80; Cl196 -1.08 13.03 18.72; Cl197 0.54 4.84 17.15"}, "run_times": ["search for a molecule's low forms with the learned potential OrbMol-v2, 2 runs (5 atoms): 9 to 12 s each on 8 vCPUs (AMD EPYC).", "search for the step's paths with the learned potential PET-MAD and D3(BJ) (197 atoms): 5,945 s on 16 vCPUs (AMD EPYC).", "r²SCAN+rVV10 relaxation, with the learned potential PET-MAD choosing the steps, 12 runs (192 to 197 atoms): 59 to 403 s each on 16 vCPUs (AMD EPYC, Intel Xeon).", "r²SCAN+rVV10 single point, with a search for lower electronic states, 17 runs (192 to 197 atoms): 102 to 405 s each on 16 vCPUs (AMD EPYC, Intel Xeon, Intel Xeon 6975P-C).", "r²SCAN+rVV10 relaxation of a molecule in the DFT code, with the learned potential PET-MAD choosing the steps, 3 runs (5 atoms): 16 to 40 s each on 8 vCPUs (AMD EPYC, Intel Xeon).", "r²SCAN+rVV10 single point of a molecule in the DFT code, with a search for lower electronic states, 5 runs (5 atoms): 23 to 42 s each on 8 vCPUs (AMD EPYC, Intel Xeon).", "r²SCAN+rVV10 search for saddles and their ends in the DFT code, with the learned potential PET-MAD choosing the steps, 2 runs (197 atoms): 1,458 to 2,097 s each on 16 vCPUs (Intel Xeon).", "rev-vdW-DF2 single point of a molecule in the DFT code, with a search for lower electronic states, 4 runs (5 atoms): 20 to 37 s each on 8 vCPUs (AMD EPYC).", "RPBE single point of a molecule in the DFT code, with a search for lower electronic states, 4 runs (5 atoms): 11 to 23 s each on 8 vCPUs (AMD EPYC, Intel Xeon).", "HSE06-D3(BJ) single point of a molecule in the DFT code, with a search for lower electronic states, 2 runs (5 atoms): 24 to 38 s each on 8 vCPUs (AMD EPYC).", "ωB97M-V single point of a molecule in the DFT code, with a search for lower electronic states, 2 runs (5 atoms): 95 to 128 s each on 8 vCPUs (AMD EPYC).", "rev-vdW-DF2 single point, with a search for lower electronic states, 4 runs (192 to 197 atoms): 66 to 544 s each on 16 vCPUs (AMD EPYC, Intel Xeon).", "RPBE single point, with a search for lower electronic states, 4 runs (192 to 197 atoms): 50 to 74 s each on 16 vCPUs (AMD EPYC).", "HSE06-D3(BJ) single point, with a search for lower electronic states, 3 runs (192 atoms): 19 to 21 s each on one H200.", "ωB97M-V single point, with a search for lower electronic states, 3 runs (192 atoms): 53 to 58 s each on one H200.", "rev-vdW-DF2 single points on 5 structures in the DFT code, with a search for lower electronic states (197 atoms): 1,210 s on 16 vCPUs (Intel Xeon).", "RPBE single points on 5 structures in the DFT code, with a search for lower electronic states (197 atoms): 430 s on 16 vCPUs (AMD EPYC).", "HSE06-D3(BJ) single points on 5 structures in the DFT code, with a search for lower electronic states (197 atoms): 108 s on one H100.", "ωB97M-V single points on 5 structures in the DFT code, with a search for lower electronic states (197 atoms): 303 s on one H100.", "r²SCAN+rVV10 force constants by finite differences in the DFT code, 6 runs (192 to 197 atoms): 988 to 4,711 s each on 16 vCPUs (AMD EPYC, Intel Xeon).", "r²SCAN+rVV10 force constants by finite differences in the DFT code, 2 runs (5 atoms): 102 to 114 s each on 8 vCPUs (AMD EPYC).", "search for bound states with the learned potential PET-MAD and D3(BJ) (197 atoms): 508 s on 16 vCPUs (AMD EPYC).", "HSE06-D3(BJ) single point, with a search for lower electronic states (197 atoms): 34 s on one H100.", "ωB97M-V single point, with a search for lower electronic states (197 atoms): 62 s on one H100.", "search for low forms with the learned potential PET-MAD and D3(BJ) (192 atoms): 2,413 s on 16 vCPUs (AMD EPYC).", "r²SCAN+rVV10 relaxation of a molecule in the DFT code, with the learned potential OrbMol-v2 choosing the steps, 2 runs (5 atoms): 15 to 29 s each on 16 vCPUs (AMD EPYC).", "HSE06-D3(BJ) single point of a molecule in the DFT code, with a search for lower electronic states, 2 runs (5 atoms): 8 to 9 s each on one H200.", "ωB97M-V single point of a molecule in the DFT code, with a search for lower electronic states, 2 runs (5 atoms): 12 to 21 s each on one H200."]}